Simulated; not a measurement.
{"formula": "YScB4", "space_group": "P6/mmm", "property": "relaxed structure and formation energy", "method": {"name": "r²SCAN", "program": "dft", "known_error": "On alloys and other crystals with few anions or none in our tests, it missed measured formation enthalpies by 0.05 eV per atom and volumes by 1.5% on average. Its competing phases and elements may have used any of our builds. Put on one zero, their energies agreed within 0.13 meV per atom in nine of ten, but about one magnetic run in fifty ended in another state."}, "notes": ["A learned potential took the relaxation's first steps, and DFT finished it. No distortion of lower symmetry was looked for, except any that an order of spins or orbitals brings, so the crystal may be unstable against one.", "The hull is built from a list of measured and predicted phases of these elements, in the same method. Most of those were relaxed by a learned potential and then loosely by DFT, which in a few left the potential's cell as it was.", "In our tests the cohesive energies of 22 transition metals missed by 0.4 eV per atom on average, and a compound carries its elements' errors in proportion.", "The states at the Fermi level are averaged over about 0.1 eV.", "Our list of phases has no other structure of this formula, so none was compared."], "values": {"formation_energy_eV_per_atom": -0.752, "energy_above_hull_meV_per_atom": 14, "cohesive_energy_eV_per_atom": 6.24, "band_gap_eV": 0.0, "states_at_fermi_level_per_eV_per_atom": 0.29, "unenhanced_sommerfeld_coefficient_mJ_per_K2_per_mol_of_atoms": 0.68, "density_g_per_cm3": 4.43, "volume_Å3_per_atom": 11.06, "magnetic_order": "none", "dimensions_of_bonding": 3, "is_polar": false, "nearest_neighbours_Å": {"B–B": 1.86, "Sc–B": 2.54, "Y–B": 2.71}, "neighbours": {"Y": "12 B at 2.71 Å and 6 Y at 3.21 Å", "Sc": "12 B at 2.54 Å and 6 Sc at 3.21 Å", "B": "3 B at 1.86 Å, 3 Sc at 2.54 Å and 3 Y at 2.71 Å"}, "shortest_distances_of_other_pairs_Å": {"Y–Sc": 3.71}, "lowest_mixture_of_other_formulas": [{"formula": "ScB2", "space_group": "P6/mmm", "share_of_atoms": 0.5, "formation_energy_eV_per_atom": -0.903, "structure_is_from": "the Materials Project"}, {"formula": "YB2", "space_group": "P6/mmm", "share_of_atoms": 0.5, "formation_energy_eV_per_atom": -0.629, "structure_is_from": "the Materials Project"}], "energy_above_that_mixture_meV_per_atom": 14}, "structure": {"cell": {"a": 3.214, "c": 7.415}, "sites": [["Y", "1a", 0, 0, 0], ["Sc", "1b", 0, 0, 0.5], ["B", "4h", "1/3", "2/3", 0.2655]], "relaxed_in": "r²SCAN", "before_relaxation": {"source": "a calculated one from the Open Quantum Materials Database", "space_group": "P6/mmm", "cell": {"a": 3.214, "c": 7.395}, "sites": [["Y", "1a", 0, 0, 0], ["Sc", "1b", 0, 0, 0.5], ["B", "4h", "1/3", "2/3", 0.2657]]}}, "notes_on_the_results": {"notes": ["The formation energy is relative to hcp Y (ferromagnetic in r²SCAN, unlike the real metal; the moments lower that metal by about 40 meV per Y atom), hcp Sc (ferromagnetic in r²SCAN, unlike the real metal; the moments lower that metal by about 40 meV per Sc atom) and α-rhombohedral B.", "The relaxed crystal is itself among the listed phases, one from OQMD.", "No lower state came from starting with parallel or opposed spins."]}, "run_times": {"relaxation_and_ground_state": ["The learned potential PET-MAD, first guess at the structure, which DFT may not use (6 atoms): 13 s on 4 vCPUs (AMD EPYC).", "r²SCAN single point, 10 runs: from 5 s (6 atoms, 147 k-points, spin-polarised) to 9 s (12 atoms, 363 k-points, spin-polarised, light settings) on 4 vCPUs (AMD EPYC), summing to 65 s.", "r²SCAN single point, 2 runs (12 atoms, spin-polarised, light settings): 7 s (432 k-points) and 8 s (360 k-points) on 16 vCPUs (AMD EPYC).", "r²SCAN relaxation, 2 runs (6 atoms): 5 s (720 k-points, 6 steps) and 11 s (1,575 k-points, 4 steps) on 4 vCPUs (AMD EPYC).", "r²SCAN single point with band energies (6 atoms, 864 k-points, bands at 238 k-points): 7 s on 4 vCPUs (AMD EPYC).", "Together these used 11 vCPU-minutes."]}}